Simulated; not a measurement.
{"formula": "La4CoZn", "space_group": "F-43m", "property": "optical response and colour of a metal", "method": {"name": "r²SCAN", "program": "dft", "known_error": "In our tests on 21 metals, its reflectance near 633 nm missed the measured one by 4 percentage points in the median, but by 19 to 28 in copper, TiN and AuAl₂, and in an earlier test by 38 in VN."}, "notes": ["The spectrum is that of independent particles, without local fields or spin–orbit coupling. The free electrons' damping isn't calculated, but taken as 0.1 eV. The transitions between bands are smeared by 0.1 eV, and their lifetimes, which would smooth peaks and dips, are left out.", "A reflectance is a flat surface's at normal incidence, and the colour is that of its mirror reflection in daylight. They and ε are means over polarisations. The film is free-standing and has that mean ε, and the sunlight is AM1.5G. The sphere is far smaller than the wavelength, and a value for a range is a mean over photon energy.", "r²SCAN misplaces the f levels of La, so the transitions from or to them are unreliable.", "The lowest plasmon is taken as the first energy at which ε₁ rises through zero with an ε₂ under 2, or under 5 if that zero is sharp. The strongest peak of energy loss can lie far higher. Over 8 eV ε₁ often grazes zero, so the plasmon can be many eV wide, and another zero could have counted. Its energy hasn't been tested against measurement.", "The remaining notes are on the crystal's structure and ground state.", "r²SCAN puts the magnetic metals Cr, Fe and Co too low in energy beside many of their compounds, so one that has been made can seem unstable, most of all where that element is among its competing phases."], "structure": {"cell": {"a": 13.843}, "sites": [["La", "16e", 0.0977, 0.0977, 0.0977], ["La", "24f", 0.3093, 0, 0], ["La", "24g", 0.5575, 0.25, 0.25], ["Co", "16e", 0.8893, 0.8893, 0.8893], ["Zn", "16e", 0.3234, 0.3234, 0.3234]], "relaxed_in": "r²SCAN", "starting_structure": "a guess, made by putting other elements into another crystal's structure, and relaxing or resizing it with learned potentials"}, "values": {"unscreened_plasma_energy_of_free_electrons_eV": 1.34, "lowest_plasmon_eV": 10.16, "interband_onset_eV": null, "reflectance_percent": {"450 nm": 63, "550 nm": 67, "633 nm": 66, "650 nm": 67}, "permittivity_at_633_nm": {"ε1": -11, "ε2": 25}, "interband_ε2": {"0.5 eV": 115, "0.75 eV": 74, "1 eV": 57, "1.25 eV": 52, "1.5 eV": 39, "2 eV": 25, "3 eV": 12, "5 eV": 4.7}, "plasmonic_quality_−ε1/ε2_at_633_nm": 0.43, "colour_CIELAB": {"L*": 85, "a*": -1, "b*": 3, "C*": 3}, "sunlight_absorbed_by_an_opaque_piece_percent": 32, "daylight_through_a_10_nm_film_percent": 19, "absorption_of_a_small_sphere_in_water_um2_per_um3": {"400 to 700 nm": 15, "700 to 1350 nm": 3.3}, "mean_interband_ε2_from_800_to_2500_nm": 63}, "ground_state": {"method": "r²SCAN", "program": "dft", "energy_above_hull_meV_per_atom": 41, "magnetic_order": "none"}, "notes_on_the_results": {"notes": ["The mean ε₁ first rises through zero at 0.67 eV, but with an ε₂ of 83 that is too damped to count as a plasmon. The lowest zero that is sharp, or has little loss, is the plasmon at 10.16 eV.", "The mean ε₂ of the transitions between bands is already over 1 at 0.3 eV, the lowest energy that is looked at, so no onset is given. A clear window, in which it stays under 1 just above the plasmon, is looked for only where the plasmon lies under 5 eV.", "The absorption of a small sphere of it in water has no strong, clear peak between 0.5 and 5 eV, but rises to 110 μm² per μm³ by 5 eV. The sphere's plasmon needs ε₁ near −3.5 and a small ε₂."]}, "run_times": {"this_property": ["r²SCAN single point with independent-particle optics (24 atoms, 5×5×5 k-mesh, 540 bands, k·p interpolation between the k-points): 7.4 min on 4 vCPUs (Intel Xeon)."]}}